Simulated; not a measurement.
{"formula": "BaIr4Ga6", "space_group": "P-6m2", "property": "plasma frequency and Fermi velocity", "method": {"name": "r²SCAN", "program": "The DFT code and BoltzTraP2 26.3.1", "known_error": "In our tests on 28 metals, its plasma frequencies missed the measured ones by 13% in the median and were mostly too high, most of all in the magnets Fe and FeSn, at 1.7 and 2.6 times the measured."}, "notes": ["BoltzTraP2 interpolated the bands from 108 irreducible k-points. The sums over the Fermi surface are at 300 K, without spin–orbit coupling. The plasma frequency is Drude's, unscreened. All electrons are taken to have one mean free path λ, which isn't calculated. Correlations that make electrons heavier are left out."], "structure": {"cell": {"a": 7.415, "c": 3.987}, "sites": [["Ba", "1a", 0, 0, 0], ["Ir", "1c", "1/3", "2/3", 0], ["Ir", "3k", 0.7922, 0.2078, 0.5], ["Ga", "3j", 0.5319, 0.4681, 0], ["Ga", "3k", 0.1979, 0.8021, 0.5]], "relaxed_in": "r²SCAN", "starting_structure": "a calculated one from the Alexandria database"}, "values": {"plasma_frequency_eV": 4.1, "rms_fermi_velocity_1e5_m_per_s": 5.19, "resistivity_times_mean_free_path_1e-16_ohm_m2": 16.4, "lowest_plasma_frequency_eV": 3.1, "highest_plasma_frequency_eV": 5.59, "resistivity_times_mean_free_path_along_best_axis_1e-16_ohm_m2": 9.42, "resistivity_times_mean_free_path_along_worst_axis_1e-16_ohm_m2": 26.2}, "ground_state": {"method": "r²SCAN", "program": "dft", "energy_above_hull_meV_per_atom": 110, "magnetic_order": "none"}, "notes_on_the_results": {"notes": ["The plasma frequency is 3.10 eV in the ab plane and 5.59 along c, with a root mean square of 4.10. On their own k-mesh, these sums have 0.41 states per eV and atom at the Fermi level.", "The resistivity times λ is 26.2 × 10⁻¹⁶ Ω m² in the ab plane and 9.42 along c, with a harmonic mean of 16.4."]}, "run_times": {"this_property": ["r²SCAN single point with band energies (11 atoms, 270 k-points, bands at 56 k-points): 38 s on 4 vCPUs (Intel Xeon).", "r²SCAN single point with band energies, 2 runs (11 atoms, 270 k-points): 19 s (bands at 108 k-points) and 41 s (bands at 320 k-points) on 16 vCPUs.", "BoltzTraP2, band interpolation and Boltzmann transport, 2 runs (11 atoms, 7 bands): 6 s (108 irreducible k-points) and 7 s (56 irreducible k-points) on 4 vCPUs (Intel Xeon).", "Together these used 19 vCPU-minutes."]}}